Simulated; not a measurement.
{"formula": "Gd3Zn11", "space_group": "Immm", "property": "plasma frequency and Fermi velocity", "method": {"name": "r²SCAN", "program": "The DFT code and BoltzTraP2 26.3.1", "known_error": "In our tests on 28 metals, its plasma frequencies missed the measured ones by 13% in the median and were mostly too high, most of all in the magnets Fe and FeSn, at 1.7 and 2.6 times the measured."}, "notes": ["BoltzTraP2 interpolated the bands from 967 irreducible k-points. The sums over the Fermi surface are at 300 K, without spin–orbit coupling. The plasma frequency is Drude's, unscreened. All electrons are taken to have one mean free path λ, which isn't calculated. Correlations that make electrons heavier are left out.", "These are the figures of the magnetic order that is given, and can change much with that order.", "The remaining notes are on the crystal's structure and ground state.", "r²SCAN can choose the wrong magnetic order in a metal."], "values": {"plasma_frequency_eV": 3.75, "rms_fermi_velocity_1e5_m_per_s": 4.63, "resistivity_times_mean_free_path_1e-16_ohm_m2": 18.0, "lowest_plasma_frequency_eV": 3.44, "highest_plasma_frequency_eV": 4.17, "resistivity_times_mean_free_path_along_best_axis_1e-16_ohm_m2": 15.0, "resistivity_times_mean_free_path_along_worst_axis_1e-16_ohm_m2": 21.2, "spin_polarisation_of_current_percent": 5}, "structure": {"cell": {"a": 4.35, "b": 8.845, "c": 12.878}, "sites": [["Gd", "2a", 0, 0, 0], ["Gd", "4i", 0, 0, 0.2945], ["Zn", "2d", 0.5, 0, 0.5], ["Zn", "4h", 0, 0.1843, 0.5], ["Zn", "8l", 0, 0.2829, 0.1376], ["Zn", "8l", 0, 0.359, 0.3416]], "relaxed_in": "r²SCAN", "starting_structure": "a measured one from the Crystallography Open Database"}, "ground_state": {"method": "r²SCAN", "program": "dft", "energy_above_hull_meV_per_atom": 0, "magnetic_order": "ferromagnetic"}, "notes_on_the_results": {"notes": ["The plasma frequency is 4.17 eV along a, 3.62 along c and 3.44 along b, with a root mean square of 3.75.", "The resistivity times λ is 15.0 × 10⁻¹⁶ Ω m² along a, 18.9 along c and 21.2 along b, with a harmonic mean of 18.0.", "The mean plasma frequency is 2.72 eV for the majority spin and 2.58 eV for the minority spin, which add in squares. In these sums the two spins have 0.19 and 0.25 states per eV and atom, with root-mean-square velocities of 5.12 and 4.22 × 10⁵ m/s. With one relaxation time, the current's spin polarisation is 5%, in favour of the majority spin."]}, "run_times": {"this_property": ["r²SCAN single point with band energies, 15 runs (14 atoms, 576 k-points, spin-polarised): from 35 s (bands at 60 k-points) to 2.3 min (bands at 160 k-points) on 16 vCPUs, summing to 15 min.", "BoltzTraP2, band interpolation and Boltzmann transport, 4 runs (14 atoms): from 4 s (13 bands, 60 irreducible k-points) to 11 s (14 bands, 967 irreducible k-points) on 4 vCPUs (AMD EPYC), summing to 27 s.", "Together these used 4.0 vCPU-hours."]}}